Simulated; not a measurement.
{"formula": "CuTaN2", "space_group": "R-3m", "property": "point defect", "of": {"defect": "Cu vacancy"}, "method": {"name": "r²SCAN supercell at one k-point, searched from several starting structures in PBEsol, corrected for its size, and set against HSE06's band edges", "program": "VASP 6.6.1, with our DFT code for the band edges and the permittivity, and pydefect 0.10.1 for the correction"}, "notes": ["Charges from +1 to −1 were calculated, in a supercell of 72 atoms whose images lie 9.8 Å apart. There, at one mean-value k-point, away from Γ, VASP relaxed nine defect structures with PBEsol, and then, with r²SCAN, the best at each charge that the defect held. A relaxation stops, often at its first step in the second functional, once it is predicted to gain under 4 meV more in the first or 8 meV in the second, and that gain is counted. One that runs out of steps may have up to 50 meV left. The size correction (after Kumagai and Oba) uses a static permittivity of 16 to 198 by axis.", "The band edges are HSE06's, by our DFT code, 1.5 eV apart. Aligned by the mean electrostatic potential, HSE06's valence-band top lies 0.64 eV below r²SCAN's, and its conduction-band bottom 0.13 eV above r²SCAN's, whose gap is 0.74 eV with the supercell's settings. These values leave out spin–orbit coupling, which narrows the ground state's gap by 0.07 eV. Unless it is said below, a deep level stays put while those edges move, so its depth changes by that edge's shift."], "caution": "Some of these results are doubtful; see the notes after them.", "values": {"stable_charges": null, "transition_levels": null, "formation_energy_with_fermi_level_at_valence_band_top_eV": null, "formation_energy_with_fermi_level_in_mid_gap_eV": null}, "structure": {"cell": {"a": 3.139, "c": 17.389}, "sites": [["Cu", "3a", 0, 0, 0], ["Ta", "3b", 0, 0, 0.5], ["N", "6c", 0, 0, 0.1061]], "relaxed_in": "r²SCAN", "starting_structure": "a calculated one from the Materials Project"}, "ground_state": {"method": "r²SCAN", "program": "our DFT code", "energy_above_hull_meV_per_atom": 149, "magnetic_order": "none"}, "notes_on_the_results": {"notes": ["The defect's levels aren't settled, since the perfect crystal itself gains by the distortion that the defect sets off.", "What follows is what came out all the same, and none of it is settled. Started from the distortion around one of the defect's states, the perfect supercell falls by 0.76 eV in PBEsol, and each state's energy may hold a gain of that kind. As the Fermi level rises through the gap, the defect's charge goes from 0 to −1. (0/−1) is shallow: no deeper state of its hole was found, and a hydrogen-like model with a calculated band mass of 0.4 free-electron masses binds it by under 0.01 eV.", "At a charge of −1, its 2 nearest N (at first 1.85 Å away) move about 0.05 Å inwards.", "Formation energy, not settled: 0.14 eV with the Fermi level in mid-gap (0.89 eV at the valence-band top and −0.62 eV at the conduction-band bottom), with a chemical potential, counted from the element at 0 K, of 0.00 eV for Cu, in equilibrium with elemental Cu. By these energies the crystal can't form from N₂ at 1000 K and 1 bar (−1.03 eV for N), so, of the growths that its competing phases allow, the one that needs the least of that gas is taken, whether or not it is the best. Where the energy is below zero, the defect would form until it had moved the Fermi level. These energies put the crystal 147 meV per atom above its competing phases of other formulas, so it is taken as level with them, which narrows the chemical potentials' range or fixes them.", "The remaining notes are on the crystal's structure and ground state.", "At its size, the gap in r²SCAN is typically 20 to 40% too narrow, by our tests, and can be under half the real one."], "on_the_method": {"known_error": "This sort of defect wasn't checked systematically, but donors' levels deeper than 0.1 eV were 0.4 eV from measured ones on average, and anion vacancies' 0.6 eV; formation energies were 0.5 eV off for Schottky and Frenkel pairs, nearly all in halides, and a like calculation of neutral oxygen vacancies was 0.8 eV off."}}, "run_times": {"this_property": ["Our DFT code, HSE06 single point with band energies (4 atoms, 432 k-points, bands at 4 k-points): 40 s on 16 vCPUs (AMD EPYC).", "Our DFT code, r²SCAN single point with band energies (4 atoms, 400 k-points, bands at 4 k-points): 5 s on 4 vCPUs (AMD EPYC).", "Our DFT code, r²SCAN DFPT Γ-point phonons, permittivity and Born charges with their ground state (4 atoms, 500 k-points, 1,372-point k-mesh for the density and further k-points of its own for the field's response): 18 s on 16 vCPUs (AMD EPYC).", "pydefect, finite-size charge corrections, 8 runs: 3 to 4 s each on 4 vCPUs (AMD EPYC), summing to 27 s.", "Its runs, timed or not, include those on the perfect crystal, and any on an element, but not those behind its hull of competing phases."]}}